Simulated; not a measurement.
{"formula": "SrLaPS", "space_group": "R3m", "property": "large polarons", "method": {"name": "r²SCAN+rVV10, by Fröhlich's model and Feynman's solution of it, from the band masses, the Born charges and the vibrations at Γ, with the response to a field in r²SCAN", "program": "dft", "known_error": "In our tests on six simple semiconductors and halides, the electrons' coupling lay within 20% of the value that follows from measurements in five (listed by Devreese, arXiv:cond-mat/0004497) and was half of it in CuCl (whose measured phonon we took from memory), and holes, edges of d or f bands and compounds of Pb, Bi or Po weren't tested."}, "notes": ["Masses are in electron masses, at the polar phonons' energy from each band edge, and α is the Fröhlich coupling. The model leaves out short-range forces, which can trap a carrier whatever its α.", "Here k is in the reciprocal vectors of the cell that is given.", "The remaining notes are on the crystal's structure and ground state.", "The gap in r²SCAN+rVV10 is typically 20 to 30% too narrow, by our tests."], "caution": "Some of these results are doubtful; see the notes after them.", "values": {"electron_frohlich_coupling": 1.1, "electron_polaron_binding_meV": 40, "electron_polaron_mass_m_e": 0.48, "hole_frohlich_coupling": 1.57, "hole_polaron_binding_meV": 57, "hole_polaron_mass_m_e": 1.2, "mean_longitudinal_polar_phonon_meV": 36}, "structure": {"cell": {"a": 4.286, "c": 20.951}, "sites": [["Sr", "3a", 0, 0, 0], ["La", "3a", 0, 0, 0.4956], ["P", "3a", 0, 0, 0.7546], ["S", "3a", 0, 0, 0.2467]], "relaxed_in": "r²SCAN+rVV10", "starting_structure": "a calculated one from the Alexandria database"}, "ground_state": {"method": "r²SCAN+rVV10", "program": "dft", "energy_above_hull_meV_per_atom": 67, "magnetic_order": "none"}, "notes_on_the_results": {"notes": ["ε∞ is 7.20 and ε₀ is 18.8, and 1/ε∞ − 1/ε₀, as a mean over directions, is 0.0856. The longitudinal polar modes that screen most lie at about 35 meV.", "Electrons, at the zone-boundary point k = (0, 0.5, 1): the conductivity mass is 0.38, and α uses ⟨√m⟩² = 0.43. Summed over the polar modes, α is 1.10, and with a mean phonon of 36 meV the length √(ħ/2mω) is 15.8 Å. The polaron is bound by 39.8 meV, and its mass is 0.48. With the band's anisotropy, the coupling is taken to add to the polaron's mass as α = 1.27 would in a round band. By direction and band, the masses run from about 0.27 to 1.5 or more, so one mass stands for them only roughly.", "Holes, at Γ: the conductivity mass is 0.91, and α uses ⟨√m⟩² = 0.88, over 2 bands. Summed over the polar modes, α is 1.57, and with a mean phonon of 36 meV the length √(ħ/2mω) is 11.0 Å. The polaron is bound by 57.2 meV, and its mass is 1.2. The bands' mixing, which is left out, would make the polaron heavier. By direction and band, the masses run from about 0.46 to 1.8 or more, so one mass stands for them only roughly.", "With so narrow a calculated gap, ε∞ and a light band's mass can be far off, and the polarons' values with them."]}, "run_times": {"this_property": ["r²SCAN+rVV10 finite-difference Γ-point phonons with their ground state (4 atoms, 196 k-points): 9 s on 16 vCPUs (AMD EPYC).", "r²SCAN DFPT permittivity and Born charges with their ground state (4 atoms, 196 k-points, further k-points of its own for the field's response): 53 s on 4 vCPUs (Intel Xeon).", "r²SCAN+rVV10 single point with band energies, 2 runs (4 atoms, 108 k-points): 9 s (bands at 98 k-points) and 9 s (bands at 56 k-points) on 4 vCPUs (Intel Xeon).", "Together these used 7.1 vCPU-minutes."]}}